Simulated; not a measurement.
{"formula": "BaSrCu2Se2F2", "space_group": "P4mm", "property": "second-order optical susceptibility", "method": {"name": "r²SCAN perturbation theory to third order, for the electrons at low frequency with the ions held", "program": "The DFT code, with our own scripts for the figures over directions", "known_error": "In our tests on 17 crystals with gaps over 1.5 eV in r²SCAN, a main entry was typically 15% from the one measured with infrared light and at worst 3 times it, in NaNO₂, and small entries were far rougher."}, "notes": ["The response has local fields but no excitons, and keeps r²SCAN's own gap, which is about 1.8 eV on its k-mesh, though a mesh can miss the band edges.", "d is half of χ⁽²⁾, in Voigt's notation with x, y and z along a, b and c. Symmetry, and Kleinman's at low frequency, gives the entries that aren't listed, and all change sign in the inverted crystal.", "A powder's d is Kurtz and Perry's root mean square over orientations, which ignores phase matching. The largest d is a size, without its sign.", "Miller's ratio is the powder's d over the cube of the mean linear susceptibility.", "Copper's filled 3d levels lie too high in r²SCAN, which often makes the gap far too narrow, so the electrons' response may be several times too large.", "The remaining notes are on the crystal's structure and ground state.", "r²SCAN puts Cu's and Ag's filled d levels too high, so such a compound's gap is typically 0.6 to 1.1 eV too narrow, and can close."], "values": {"powder_d_pm_per_V": 5.29, "largest_d_with_pump_and_harmonic_polarised_alike_pm_per_V": 6.23, "light_polarised_for_that_d": "at θ = 55° from z, at any φ", "d_pm_per_V": {"d31": -5.38, "d33": -0.1}, "refractive_indices_for_light_polarised": {"across c": 2.452, "along c": 2.057}, "miller_ratio_pm_per_V": 0.061}, "structure": {"cell": {"a": 4.134, "c": 9.022}, "sites": [["Ba", "1a", 0, 0, 0], ["Sr", "1b", 0.5, 0.5, 0.3323], ["Cu", "2c", 0.5, 0, 0.659], ["Se", "1a", 0, 0, 0.501], ["Se", "1b", 0.5, 0.5, 0.8199], ["F", "2c", 0.5, 0, 0.1803]], "relaxed_in": "r²SCAN", "starting_structure": "a calculated one from the Open Quantum Materials Database"}, "ground_state": {"method": "r²SCAN", "program": "dft", "energy_above_hull_meV_per_atom": 6, "magnetic_order": "none"}, "run_times": {"this_property": ["r²SCAN DFPT Raman tensors and χ⁽²⁾ with their ground state (8 atoms, 108 k-points, 500-point k-mesh for the density and further k-points of its own for the field's response): 3.0 min on 16 vCPUs (AMD EPYC)."]}}